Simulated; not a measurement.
{"formula": "YMgZn2", "space_group": "P6_3/mmc", "property": "plasma frequency and Fermi velocity", "method": {"name": "r²SCAN", "program": "The DFT code and BoltzTraP2 26.3.1", "known_error": "In our tests on 28 metals, its plasma frequencies missed the measured ones by 13% in the median and were mostly too high, most of all in the magnets Fe and FeSn, at 1.7 and 2.6 times the measured."}, "notes": ["BoltzTraP2 interpolated the bands from 1764 irreducible k-points. The sums over the Fermi surface are at 300 K, without spin–orbit coupling. The plasma frequency is Drude's, unscreened. All electrons are taken to have one mean free path λ, which isn't calculated. Correlations that make electrons heavier are left out."], "structure": {"cell": {"a": 4.689, "c": 8.427}, "sites": [["Y", "2c", "1/3", "2/3", 0.25], ["Mg", "2a", 0, 0, 0], ["Zn", "4f", "1/3", "2/3", 0.5972]], "relaxed_in": "r²SCAN", "starting_structure": "a calculated one from the Open Quantum Materials Database"}, "values": {"plasma_frequency_eV": 3.6, "rms_fermi_velocity_1e5_m_per_s": 5.92, "resistivity_times_mean_free_path_1e-16_ohm_m2": 23.8, "lowest_plasma_frequency_eV": 2.88, "highest_plasma_frequency_eV": 4.72, "resistivity_times_mean_free_path_along_best_axis_1e-16_ohm_m2": 14.2, "resistivity_times_mean_free_path_along_worst_axis_1e-16_ohm_m2": 35.8}, "ground_state": {"method": "r²SCAN", "program": "dft", "energy_above_hull_meV_per_atom": 11, "magnetic_order": "none"}, "notes_on_the_results": {"notes": ["The plasma frequency is 2.88 eV in the ab plane and 4.72 along c, with a root mean square of 3.60. On their own k-mesh, these sums have 0.28 states per eV and atom at the Fermi level.", "The resistivity times λ is 35.8 × 10⁻¹⁶ Ω m² in the ab plane and 14.2 along c, with a harmonic mean of 23.8.", "The remaining notes are on the crystal's structure and ground state.", "The crystal lies 11 meV per atom above another structure of this formula, one from the Materials Project in space group Fm-3m."]}, "run_times": {"this_property": ["r²SCAN single point with band energies, 2 runs (8 atoms, 405 k-points): 10 s (bands at 56 k-points) and 12 s (bands at 120 k-points) on 4 vCPUs (AMD EPYC).", "r²SCAN single point with band energies, 7 runs (8 atoms, 405 k-points): from 7 s (bands at 264 k-points) to 26 s (bands at 1,764 k-points) on 16 vCPUs (AMD EPYC), summing to 80 s.", "BoltzTraP2, band interpolation and Boltzmann transport, 5 runs (8 atoms): from 5 s (4 bands, 56 irreducible k-points) to 31 s (6 bands, 1,764 irreducible k-points) on 4 vCPUs (AMD EPYC), summing to 56 s.", "Together these used 27 vCPU-minutes."]}}